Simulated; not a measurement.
{"formula": "Sc2Te3", "space_group": "Fddd", "property": "vacancy", "of": {"defect": "Sc vacancy", "charge": 0}, "method": {"name": "r²SCAN+rVV10 supercell, relaxed in a fixed cell", "program": "dft", "known_error": "In 25 pure metals the vacancy's energy was 0.3 eV from the measured one on average and up to 1.1 eV off, and five vacancies other than O's in compounds with a gap were 0.2 to 1.1 eV too low; no alloy or metallic compound was checked, and of magnetic compounds only two oxides, whose O vacancies were 0.3 and 0.9 eV too high."}, "notes": ["Only the neutral defect was calculated, though in a crystal with a gap a charged one may cost less.", "An element's sites are numbered in the order in which the structure lists them.", "The values leave out spin–orbit coupling.", "The remaining notes are on the crystal's structure and ground state.", "With spin–orbit coupling a gap in r²SCAN+rVV10 is usually too narrow, so it needn't be nearer the real one than the gap without."], "caution": "The crystal's structure or ground state is in some doubt; see the notes after the results.", "structure": {"origin_choice": 2, "cell": {"a": 8.255, "b": 11.661, "c": 24.681}, "sites": [["Sc", "16g", 0.125, 0.125, 0.0428], ["Sc", "16g", 0.125, 0.125, 0.3746], ["Te", "16e", 0.378, 0.125, 0.125], ["Te", "32h", 0.1247, 0.3749, 0.5419]], "relaxed_in": "r²SCAN+rVV10", "starting_structure": "a measured one from the Crystallography Open Database"}, "values": {"formation_energy_with_its_atom_put_in_its_element_eV": null, "element_as": null, "change_of_net_moment_muB": null}, "ground_state": {"method": "r²SCAN+rVV10", "program": "dft", "energy_above_hull_meV_per_atom": 0, "magnetic_order": "none"}, "notes_on_the_results": {"notes": ["Its energy isn't settled. The electrons or holes that it frees crowd the bands of so small a supercell, which can make its energy far too high. In a supercell of 60 atoms that repeats every 11.7 Å, the calculation gave 4.66 eV for the vacancy on Sc2, against hcp Sc (space group P6_3/mmc, ferromagnetic in r²SCAN+rVV10, unlike the real metal; the moments lower that metal by about 40 meV per Sc atom). That is after 0.64 eV was taken off, by an estimate, for electrons or holes that crowd the bands. A lone vacancy's energy in this crystal may be very different, so nothing here counts as a value. A learned potential (PET-OMat) gave DFT its first guess. Eight further starting structures for DFT had a new bond between two of the vacancy's anions. Those gave no clearly lower form.", "The remaining notes are on the crystal's structure and ground state.", "In r²SCAN+rVV10, a gap as narrow as this crystal's is often half the real one, or less."]}, "run_times": {"this_property": ["The learned potential PET-OMat, relaxations of a supercell with a vacancy (59 atoms, 2 defect positions): 35 s on 16 vCPUs (AMD EPYC).", "r²SCAN+rVV10 relaxation in a fixed cell, 19 runs (2×2×2 k-mesh): from 39 s (59 atoms, 4 steps) to 3.5 min (59 atoms, spin-polarised, 5 steps) on 16 vCPUs, summing to 38 min.", "r²SCAN+rVV10 single point, 27 runs: from 16 s (20 atoms, 135 k-points) to 1.8 min (59 atoms, 45 k-points) on 16 vCPUs, summing to 32 min.", "r²SCAN+rVV10 single point (20 atoms, 24 k-points): 17 s on 4 vCPUs (AMD EPYC).", "Together these used 19 vCPU-hours.", "Its runs, timed or not, include those on the perfect crystal, but not any shared ones behind its element's energy."]}}